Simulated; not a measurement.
{"formula": "Ba2Ca3Sn4", "space_group": "P2_1/c", "property": "plasma frequency and Fermi velocity", "method": {"name": "r²SCAN", "program": "The DFT code and BoltzTraP2 26.3.1", "known_error": "In our tests on 28 metals, its plasma frequencies missed the measured ones by 13% in the median and were mostly too high, most of all in the magnets Fe and FeSn, at 1.7 and 2.6 times the measured."}, "notes": ["BoltzTraP2 interpolated the bands from 1920 irreducible k-points. The sums over the Fermi surface are at 300 K, without spin–orbit coupling. The plasma frequency is Drude's, unscreened. All electrons are taken to have one mean free path λ, which isn't calculated. Correlations that make electrons heavier are left out."], "structure": {"cell": {"a": 8.877, "b": 8.799, "c": 8.435, "beta": 107.73}, "sites": [["Ba", "4e", 0.3063, 0.1724, 0.4289], ["Ca", "2a", 0, 0, 0], ["Ca", "4e", 0.2501, 0.6776, 0.2511], ["Sn", "4e", 0.0028, 0.6187, 0.8802], ["Sn", "4e", 0.4218, 0.5342, 0.6245]], "relaxed_in": "r²SCAN", "starting_structure": "a calculated one from the Alexandria database"}, "values": {"plasma_frequency_eV": 1.15, "rms_fermi_velocity_1e5_m_per_s": 1.38, "resistivity_times_mean_free_path_1e-16_ohm_m2": 57.8, "lowest_plasma_frequency_eV": 0.98, "highest_plasma_frequency_eV": 1.31, "resistivity_times_mean_free_path_along_best_axis_1e-16_ohm_m2": 49.9, "resistivity_times_mean_free_path_along_worst_axis_1e-16_ohm_m2": 70.1}, "ground_state": {"method": "r²SCAN", "program": "dft", "energy_above_hull_meV_per_atom": 16, "magnetic_order": "none"}, "notes_on_the_results": {"notes": ["The plasma frequency is 1.31 eV along b, 1.14 at 15° from a and 0.98 at 15° from the normal to the ab plane, with a root mean square of 1.15. On their own k-mesh, these sums have 0.93 states per eV and atom at the Fermi level.", "The resistivity times λ is 49.9 × 10⁻¹⁶ Ω m² along b, 56.8 at 3° from [10−1] and 70.1 at 6° from [101], with a harmonic mean of 57.8."]}, "run_times": {"this_property": ["r²SCAN single point with band energies, 10 runs (18 atoms, 72 k-points): from 22 s (bands at 44 k-points) to 2.4 min (bands at 960 k-points) on 16 vCPUs (AMD EPYC), summing to 13 min.", "BoltzTraP2, band interpolation and Boltzmann transport, 5 runs (18 atoms): from 3 s (7 bands, 44 irreducible k-points) to 18 s (8 bands, 1,920 irreducible k-points) on 4 vCPUs (AMD EPYC), summing to 32 s.", "Together these used 3.4 vCPU-hours."]}}